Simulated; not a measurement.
{"title": "The residual resistivity of ZrSi (CrB type) with a long-range order of 0.75", "composition, at.%": {"Zr": 50.0, "Si": 50.0}, "the perfect crystal": "ZrSi (CrB type), Cmcm (63)", "series": ["The residual resistivity of ZrSi (CrB type) as it loses its order", "The residual resistivity of silicides with a long-range order of about 0.75"], "method": "The Kubo–Greenwood formula, summed by our own script on the levels and velocities of plane-wave PAW DFT in VASP 6.6.1, in r²SCAN, PBEsol and LDA, all on structures that PBEsol relaxed at 400 eV on 2×2×2 k-points. Each method has one self-consistent run on each cell, on 8 other inequivalent k-points, at 400 eV, with a Gaussian smearing of 0.1 eV and the PBE PAW datasets Si and Zr_sv. The runs have no spin, and no moments were tried. A periodic cell conducts perfectly by itself, so each one's conductivity, as a mean over directions, was summed with an added scattering rate η of 0.1 to 0.5 eV (a Lorentzian's half width), and fitted to 1/(ρ + aη) + cη. The result is the cells' mean ρ, and the extrapolation is our own. The atoms are at rest, so it leaves out phonons, as well as grain boundaries, surfaces, spin–orbit coupling and localisation beyond the cell.", "structures found by": "Three supercells of different shapes each had 96 Zr and 96 Si sites. In each, 12 random atoms of each element swapped places. The long-range order is 1 less the shares of each element's sites that hold the other, so that 0 is random. Each cell was shaken and relaxed on the learned potential PET-MAD, and PBEsol then relaxed its atoms and its cell. The disorder is frozen in, and wasn't annealed. We didn't calculate whether the crystal would hold so much, or would hold it in this form, so a real film may instead have other defects, clusters or a second phase.", "our tests": "We compared about 680 of our results with about 3 defects for each 100 sites, in PBEsol, with the dilute limit by another method and program, which they needn't match exactly. In hosts with ample carriers, about 530 defects with no spin gave a median of 0.99 times that limit, with four fifths between 0.78 and 1.22 times, and all between 0.3 and 2.5. Another 70 weak scatterers, whose limit is under 5 µΩ·cm, gave 0.8 to 2.3 times, and 34 that were run with spin 0.2 to 1.9. In semimetals and other hosts with few carriers, 46 gave 0.1 to 3.3 times. That leaves out the cases that we call unresolved and ten whose guests lay in another place, and no larger amount was compared. The functionals share these errors, so their spread is no bound on them.", "lab check": "This method narrowly passed its lab check on crystals. r²SCAN (or PBEsol, for three with moments) was off by a factor of 1.32 on average, where our limit for passing is 1.35, against the measured residual resistivities of 21 crystals with 2 to 26% of vacancies or solutes. It gave 0.6 to 1.3 times the measured value, but 3.5 times for one nitride whose perfect crystal is unstable. It put in the right order all ten pairs that differ only in amount, and whose measured values differ by over 20%. None had interstitials or exchanged atoms, and none was of NiAl, TiN, Ru, Mo, Rh or Ir.", "doubts": ["Some of these results are doubtful; see the notes after them."], "results": {"r²SCAN": {"the residual resistivity, in µΩ·cm": 184, "the same from each cell alone, µΩ·cm": [186, 180, 188], "the same from η of 0.2 to 0.6 eV, µΩ·cm": 184, "the same for the perfect crystal, which should give zero, µΩ·cm": 5.5, "states at the Fermi level, per eV and atom": 0.47, "the perfect crystal's states there": 0.25, "energy over the perfect crystal, eV per atom": 0.368}, "PBEsol": {"the residual resistivity, in µΩ·cm": 178, "the same from each cell alone, µΩ·cm": [180, 175, 180], "the same from η of 0.2 to 0.6 eV, µΩ·cm": 178, "the same for the perfect crystal, which should give zero, µΩ·cm": 6.4, "states at the Fermi level, per eV and atom": 0.51, "the perfect crystal's states there": 0.26, "energy over the perfect crystal, eV per atom": 0.352}, "LDA": {"the residual resistivity, in µΩ·cm": 178, "the same from each cell alone, µΩ·cm": [179, 175, 180], "the same from η of 0.2 to 0.6 eV, µΩ·cm": 177, "the same for the perfect crystal, which should give zero, µΩ·cm": 6.4, "states at the Fermi level, per eV and atom": 0.52, "the perfect crystal's states there": 0.26, "energy over the perfect crystal, eV per atom": 0.354}}, "the methods' range, as % of their mean": 3, "each element's rough share of the states at the Fermi level within the atoms' spheres, in r²SCAN, %": {"Zr": 88, "Si": 12}, "the relaxed cells, in PBEsol": {"density, g/cm³": 5.54, "the perfect crystal's density, g/cm³": 5.74, "swelling over the perfect crystal with as many sites, % by volume (unsure by 0.5 points or more)": 3.6, "the largest principal strain of any cell against the perfect crystal, at equal volumes, % (unsure by up to 2 points)": 4.2, "rms move of the atoms from their sites, Å": 0.47, "shortest and typical distance from an atom of the first element to the nearest of the second, Å": {"Si–Si": [2.25, 2.42], "Si–Zr": [2.47, 2.69], "Zr–Zr": [2.56, 3.09]}}, "the first cell": {"vectors, Å": [[13.069, -4.965, -0.047], [0.098, 0.119, -15.131], [5.705, 15.176, -0.156]], "atoms, Å": [["Si", 1.44, 2.92, -10.31], ["Si", 1.81, 0.57, -10.44], ["Si", 7.38, 14.34, -8.68], ["Si", 1.94, 0.9, -6.61], ["Si", 2.02, -0.62, -4.66], ["Si", 1.97, 0.91, -2.8], ["Si", 2.03, 0.84, -14.22], ["Si", 7.67, 14.41, -12.56], ["Si", 3.73, 4.38, -8.55], ["Si", 3.78, 5.89, -6.64], ["Si", 3.82, 4.38, -4.73], ["Si", 3.69, 5.96, -2.86], ["Si", 3.79, 4.4, -0.97], ["Si", 4.49, 3.78, -13.06], ["Si", 5.71, 10.84, -10.84], ["Si", 5.58, 9.35, -8.76], ["Si", 5.58, 9.48, -4.89], ["Si", 5.65, 11.02, -2.98], ["Si", 5.55, 9.52, -1.1], ["Si", 5.6, 11.24, -14.19], ["Si", 5.65, 0.88, -10.35], ["Si", 5.77, -0.77, -8.55], ["Si", 5.47, 1.06, -6.77], ["Si", 5.85, -0.72, -4.99], ["Si", 5.67, 0.94, -2.88], ["Si", 5.52, -0.66, -0.94], ["Si", 5.97, 4.68, -14.59], ["Si", 5.7, 0.98, -14.09], ["Si", 5.9, -0.66, -12.13], ["Si", 9.34, 8.07, -10.72], ["Si", 7.46, 5.89, -10.56], ["Si", 7.52, 4.41, -8.55], ["Si", 7.37, 6.0, -6.68], ["Si", 7.52, 4.45, -4.76], ["Si", 7.5, 6.01, -2.86], ["Si", 7.76, 4.54, -0.89], ["Si", 7.6, 4.23, -12.3], ["Si", 9.46, 10.74, -10.74], ["Si", 9.26, 9.43, -8.69], ["Si", 9.28, 11.05, -6.81], ["Si", 9.31, 9.46, -4.87], ["Si", 9.34, 11.02, -2.99], ["Si", 9.53, 9.44, -0.98], ["Si", 9.59, 11.16, -14.33], ["Si", 9.79, 3.1, -11.2], ["Si", 9.43, 0.72, -10.42], ["Si", 9.25, -0.82, -8.59], ["Si", 9.55, 1.08, -6.74], ["Si", 9.18, -0.68, -4.84], ["Si", 9.24, 0.89, -2.85], ["Si", 9.31, -0.7, -0.98], ["Si", 9.43, 0.89, -14.2], ["Si", 9.39, -0.73, -12.32], ["Si", 12.26, 5.98, -9.8], ["Si", 10.5, 4.32, -9.14], ["Si", 11.14, 5.97, -6.73], ["Si", 11.28, 5.91, -3.03], ["Si", 11.22, 4.46, -0.97], ["Si", 11.81, 8.31, -14.82], ["Si", 11.0, 6.06, -13.99], ["Si", 7.45, -2.02, -10.16], ["Si", 13.08, 7.24, -7.89], ["Si", 13.29, 10.82, -10.5], ["Si", 13.28, 9.86, -8.2], ["Si", 7.54, -0.23, -6.81], ["Si", 13.14, 11.05, -3.1], ["Si", 13.08, 9.56, -1.18], ["Si", 13.18, 11.22, -14.38], ["Si", 12.94, 9.55, -12.53], ["Si", 13.28, 3.02, -9.96], ["Si", 13.31, 0.59, -10.41], ["Si", 13.13, -0.67, -8.43], ["Si", 13.02, 1.05, -6.64], ["Si", 13.06, -0.64, -4.76], ["Si", 13.16, 0.86, -2.8], ["Si", 13.05, -0.8, -1.09], ["Si", 12.61, 3.12, -14.45], ["Si", 13.36, 0.83, -14.39], ["Si", 13.36, -0.7, -12.41], ["Si", 14.63, 5.87, -10.71], ["Si", 15.2, 4.21, -8.9], ["Si", 15.2, 5.92, -6.91], ["Si", 14.7, 4.35, -4.92], ["Si", 15.52, 2.44, -1.07], ["Si", 14.93, 5.96, -2.95], ["Si", 15.07, 4.73, -0.87], ["Si", 15.34, 6.47, -14.26], ["Si", 14.82, 4.69, -12.84], ["Si", 17.03, 10.97, -10.71], ["Si", 11.27, -4.14, -6.64], ["Si", 16.85, 9.5, -4.84], ["Si", 11.24, -4.1, -2.83], ["Si", 16.86, 9.51, -1.16], ["Si", 16.73, 6.42, -12.04], ["Si", 11.27, -3.97, -14.27], ["Si", 16.91, 9.56, -12.68], ["Zr", 7.46, 11.59, -8.82], ["Zr", 1.9, 3.68, -6.54], ["Zr", 7.48, 11.71, -4.89], ["Zr", 1.94, 3.66, -2.89], ["Zr", 7.47, 11.49, -1.06], ["Zr", 8.0, 14.16, -1.18], ["Zr", 1.95, 3.53, -14.34], ["Zr", 7.71, 11.68, -12.55], ["Zr", 3.82, 8.63, -10.84], ["Zr", 3.58, 1.64, -8.65], ["Zr", 3.03, 4.84, -11.1], ["Zr", 3.72, 8.6, -6.72], ["Zr", 3.8, 1.62, -4.75], ["Zr", 3.73, 8.81, -2.97], ["Zr", 3.82, 1.6, -0.92], ["Zr", 4.03, 9.09, -14.09], ["Zr", 3.72, 1.45, -12.16], ["Zr", 3.21, 6.1, -14.11], ["Zr", 5.72, 13.58, -10.99], ["Zr", 5.54, 6.53, -8.73], ["Zr", 5.86, 13.98, -6.45], ["Zr", 5.59, 6.65, -4.75], ["Zr", 5.15, 11.25, -6.89], ["Zr", 5.72, 13.82, -2.99], ["Zr", 5.56, 6.74, -1.01], ["Zr", 5.79, 13.94, -14.45], ["Zr", 5.44, 6.35, -12.35], ["Zr", 6.94, 8.6, -11.04], ["Zr", 5.68, 3.59, -10.38], ["Zr", 11.15, 11.61, -8.79], ["Zr", 5.62, 3.74, -6.66], ["Zr", 11.14, 11.72, -4.85], ["Zr", 5.7, 3.76, -2.82], ["Zr", 11.24, 11.76, -1.19], ["Zr", 11.43, 11.81, -12.32], ["Zr", 7.57, 1.66, -8.6], ["Zr", 7.4, 8.78, -6.76], ["Zr", 7.5, 1.65, -4.85], ["Zr", 7.49, 8.8, -2.96], ["Zr", 7.46, 1.62, -0.88], ["Zr", 7.44, 9.15, -14.4], ["Zr", 7.63, 1.53, -12.23], ["Zr", 8.11, 6.43, -13.72], ["Zr", 9.44, 13.76, -10.55], ["Zr", 9.2, 6.68, -8.51], ["Zr", 3.74, -1.34, -6.72], ["Zr", 9.34, 6.66, -4.83], ["Zr", 4.01, -1.35, -3.14], ["Zr", 9.52, 6.72, -1.14], ["Zr", 4.04, -1.29, -13.95], ["Zr", 10.08, 5.78, -11.45], ["Zr", 10.14, 8.89, -12.98], ["Zr", 9.61, -3.54, -8.69], ["Zr", 9.36, 3.8, -6.69], ["Zr", 9.47, -3.37, -4.62], ["Zr", 9.42, 3.71, -2.89], ["Zr", 9.28, -3.45, -0.99], ["Zr", 9.65, 3.62, -14.06], ["Zr", 9.35, -3.42, -12.32], ["Zr", 11.71, 8.68, -10.1], ["Zr", 11.3, 1.64, -8.7], ["Zr", 11.06, 8.76, -6.8], ["Zr", 11.14, 1.4, -4.65], ["Zr", 11.83, 4.08, -4.92], ["Zr", 11.29, 8.8, -3.06], ["Zr", 11.15, 1.48, -1.01], ["Zr", 11.39, 1.3, -12.39], ["Zr", 12.31, 4.2, -12.07], ["Zr", 13.13, 6.7, -4.97], ["Zr", 7.51, -2.74, -6.71], ["Zr", 13.32, 9.66, -5.41], ["Zr", 7.42, -1.33, -2.82], ["Zr", 13.15, 6.65, -1.12], ["Zr", 7.54, -1.25, -14.26], ["Zr", 13.17, 6.96, -12.65], ["Zr", 13.12, -3.41, -8.53], ["Zr", 13.06, 4.07, -7.43], ["Zr", 13.13, -3.41, -4.72], ["Zr", 13.29, 3.57, -2.45], ["Zr", 13.12, -3.51, -1.0], ["Zr", 13.17, -3.47, -12.42], ["Zr", 15.1, 8.72, -10.75], ["Zr", 14.97, 1.51, -8.53], ["Zr", 15.41, 8.61, -7.0], ["Zr", 14.89, 1.62, -4.8], ["Zr", 14.96, 8.8, -2.96], ["Zr", 14.99, 9.06, -14.45], ["Zr", 14.43, 2.17, -12.24], ["Zr", 11.38, -1.39, -10.47], ["Zr", 16.7, 6.4, -9.24], ["Zr", 17.41, 9.15, -8.77], ["Zr", 11.18, -1.31, -6.66], ["Zr", 16.71, 6.68, -4.7], ["Zr", 11.14, -1.33, -2.91], ["Zr", 16.88, 6.8, -1.18], ["Zr", 11.33, -1.28, -14.26]]}, "notes_on_the_results": {"doubts": ["In the relaxation up to 16% of a cell's atoms on sites moved by over 0.6 Å, so the lattice has partly rebuilt itself, and the name says only how it began.", "A cell changed its shape by 4%, which a film's surroundings might not allow."]}, "run_times": ["relaxations with the learned potential PET-MAD, and not DFT, 4 runs (192 atoms): 19 to 73 s each on 4 vCPUs (Intel Xeon).", "PBEsol relaxation, in VASP, 5 runs (192 atoms): 2,545 to 7,146 s each on 32 vCPUs (AMD EPYC, Intel Xeon).", "r²SCAN single point with optical matrix elements, in VASP, 6 runs (192 atoms): 1,855 to 4,632 s each on 32 vCPUs (AMD EPYC, Intel Xeon).", "PBEsol single point with optical matrix elements, in VASP, 6 runs (192 atoms): 1,626 to 4,036 s each on 32 vCPUs (AMD EPYC, Intel Xeon).", "LDA single point with optical matrix elements, in VASP, 6 runs (192 atoms): 1,354 to 3,055 s each on 32 vCPUs (AMD EPYC, Intel Xeon)."]}